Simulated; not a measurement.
{"formula": "Cu2InAlTe4", "space_group": "I-4", "property": "doping limits", "method": {"name": "r²SCAN+rVV10 supercells of the charged native defects, at one k-point, corrected for their size, and set against HSE06's band edges", "program": "VASP 6.6.1, with our DFT code for the band edges and the permittivity, and pydefect 0.10.1 for the correction", "known_error": "Where two crystals' limits differed by 0.75 eV or more, the one with the lower value had reached the higher measured carrier density in 26 of 26 p-type pairs, mostly against three oxides, and 36 of 47 n-type ones, and in wide gaps the limits can be too hopeful by 0.7 eV or more."}, "notes": ["A limit is the Fermi level at which the first of these native defects costs nothing, and says nothing of whether a dopant dissolves or is shallow.", "The remaining notes are on the crystal's structure and ground state.", "r²SCAN+rVV10 puts Cu's and Ag's filled d levels too high, so such a compound's gap is typically 0.6 to 1.1 eV too narrow, and can close.", "With spin–orbit coupling a gap in r²SCAN+rVV10 is usually too narrow, so it needn't be nearer the real one than the gap without."], "caution": "Some of these results are doubtful; see the notes after them.", "structure": {"cell": {"a": 6.106, "c": 12.182}, "sites": [["Cu", "2a", 0, 0, 0], ["Cu", "2c", 0, 0.5, 0.25], ["In", "2b", 0, 0, 0.5], ["Al", "2d", 0, 0.5, 0.75], ["Te", "8g", 0.2286, 0.2372, 0.1303]], "relaxed_in": "r²SCAN+rVV10", "starting_structure": "a calculated one, made by putting other elements into a structure from the Materials Project or the Crystallography Open Database and relaxing it with the learned potential PET-OMat"}, "values": {"host_band_gap_eV": 1.55, "p_type_limit_above_valence_band_eV": -0.28, "n_type_limit_below_conduction_band_eV": 0.82, "growth_for_these_limits": "the best for each doping"}, "ground_state": {"method": "r²SCAN+rVV10", "program": "our DFT code", "energy_above_hull_meV_per_atom": 2, "magnetic_order": "none"}, "notes_on_the_results": {"notes": ["The limits are from vacancies of Cu, In, Al and Te; interstitial Cu, In, Al and Te; the antisites Te on Cu, Te on Al, Te on In, Cu on Te, Al on Te, Al on Cu, In on Te, In on Cu, Cu on Al, Cu on In and In on Al. Net charges are in brackets, with any spin. With its electrons paired, each is taken at its usual charges, or, if it has none, at growing charges of both signs, up to one that is too great for it, and beyond 4 only as far as its ions' full charges lead. Unpaired electrons are tried where one of those states has a level for them. A listed state needn't be the defect's stable one anywhere in the gap, and at a high charge may include carriers that the host traps beside it. The supercell has 48 atoms, and its images lie 11.4 Å apart. There, at one mean-value k-point, away from Γ, VASP relaxed 91 defect structures with PBEsol, and then, with r²SCAN+rVV10, each defect's best at each charge that it held. A relaxation stops, often at its first step in the second functional, once it is predicted to gain under 4 meV more in the first or 8 meV in the second, and that gain is counted. One that runs out of steps may have up to 50 meV left. The size correction (after Kumagai and Oba) uses a static permittivity of 11.6 to 11.9 by axis.", "Aligned by the mean electrostatic potential, HSE06's valence-band top lies 0.43 eV below r²SCAN+rVV10's, and its conduction-band bottom 0.13 eV above r²SCAN+rVV10's, whose gap is 0.99 eV with the supercell's settings. These values leave out spin–orbit coupling, which narrows the ground state's gap by 0.18 eV. The chemical potentials are bounded by the crystal's competing phases, calculated in our DFT code with r²SCAN+rVV10 at 0 K. Any lower form of its own formula is ignored. These energies put the crystal 2 meV per atom above its competing phases of other formulas, which is within the functional's error, so it is taken as level with them, which narrows the chemical potentials' range or fixes them.", "p-type limit: −0.28 eV, counted from the valence-band top into the gap, and so inside the band. Only with the Fermi level there would In on Cu (2+) and Al on Cu (2+) cost nothing. By HSE06's edges that is too near the edge to tell whether p-type doping is hindered. This is with chemical potentials, counted from the elements at 0 K, of −0.14 eV for Cu, −1.19 eV for In, −1.45 eV for Al and 0.00 eV for Te, in equilibrium with elemental Te, solid CuAlTe₂ from the Materials Project, solid CuInTe₂ from the Materials Project and solid CuTe from the Materials Project.", "In that growth, with the Fermi level at the valence-band top, the formation energies, in the order in which the donors would pin it, are 0.57 eV for In on Cu (2+), 0.58 eV for Al on Cu (2+), 2.36 eV for Te on Cu (3+), 0.87 eV for interstitial Cu (+), 2.65 eV for interstitial Al (3+), 0.95 eV for Te on In (+), 1.00 eV for Te on Al (+), 3.71 eV for interstitial In (3+), 2.75 eV for the Te vacancy (2+), 2.99 eV for interstitial Al (2+, spin 1/2), 1.53 eV for In on Cu (+, spin 1/2), 1.58 eV for Te on Cu (+), 4.76 eV for In on Te (3+), 3.27 eV for interstitial In (2+, spin 1/2), 4.12 eV for In on Te (2+, spin 1/2), 2.65 eV for Cu on Te (+), 3.10 eV for interstitial In (+), 3.52 eV for interstitial Al (+), 3.64 eV for In on Te (+, spin 1) and 4.62 eV for Al on Te (+). Where a defect costs more at a greater charge, by these energies it never takes that charge with the Fermi level in the gap. In on Cu (2+) has 4 Te at 2.79 Å, where Cu had 4 Te at 2.58 Å.", "n-type limit: 0.82 eV, counted from the conduction-band bottom into the gap. With the Fermi level there, the Cu vacancy (−) costs nothing. This is with chemical potentials, counted from the elements at 0 K, of 0.00 eV for Cu, −0.94 eV for In, −1.20 eV for Al and −0.19 eV for Te, in equilibrium with elemental Cu, solid CuAlTe₂ from the Materials Project, solid CuInTe₂ from the Materials Project and solid Cu₇Te₄ from OQMD.", "In that growth, with the Fermi level at the conduction-band bottom, the formation energies, in the order in which the acceptors would pin it, are −0.82 eV for the Cu vacancy (−), −1.38 eV for Cu on Al (2−), −1.35 eV for Cu on In (2−), −0.36 eV for Cu on Al (−, spin 1/2), −1.01 eV for the Al vacancy (3−), −0.95 eV for the In vacancy (3−), −0.30 eV for Cu on In (−, spin 1/2), −0.24 eV for the Al vacancy (2−, spin 1/2), −0.13 eV for the In vacancy (2−, spin 1/2), 1.98 eV for Cu on Te (3−), 2.72 eV for Cu on Te (4−, spin 1/2), 1.90 eV for the Te vacancy (2−), 2.12 eV for Cu on Te (2−, spin 1/2), 3.44 eV for In on Te (3−), 3.47 eV for Al on Te (3−), 2.38 eV for interstitial Te (2−), 2.75 eV for In on Te (2−, spin 1/2), 3.15 eV for Al on Te (2−, spin 1/2), 2.02 eV for the Te vacancy (−, spin 1/2), 2.25 eV for Cu on Te (−), 2.57 eV for interstitial Te (−, spin 1/2), 2.69 eV for In on Te (−) and 3.30 eV for Al on Te (−). Where a defect costs more at a greater charge, by these energies it never takes that charge with the Fermi level in the gap. Around the Cu vacancy (−), its 4 nearest Te (at first 2.58 Å away) move about 0.1 Å inwards.", "The Te vacancy (+), Te on Cu (2+), Te on Al (3+), Te on Al (2+), Te on In (3+), Te on In (2+), Cu on Te (3+), Cu on Te (2+), Al on Te (3+), Al on Te (2+), In on Te (5+) and In on Te (4+) are left out, since each doesn't hold that charge here, and takes electrons from the valence band or from distant atoms. In on Al (2−) and In on Al (−) are left out, since each doesn't hold that charge here, and gives electrons to the conduction band or to distant atoms. Whether a defect holds a charge was tested only in PBEsol or r²SCAN, so a state that is left out might be held with the Fermi level between r²SCAN's band edge and HSE06's. The p-type limit lies beyond r²SCAN's own band edge, so such a state could pin the Fermi level sooner. A hole or an electron in a wide orbital that is made of a band's own states is taken to move with that band's edge from r²SCAN to HSE06. The formation energies above include that change, which is 0.86 eV for interstitial In (3+), 0.43 eV for interstitial In (2+, spin 1/2), 0.86 eV for Al on Te (+), 0.43 eV for In on Te (+, spin 1), 1.71 eV for In on Te (3+), 1.29 eV for In on Te (2+, spin 1/2), 0.43 eV for the Al vacancy (2−, spin 1/2), 0.43 eV for the In vacancy (2−, spin 1/2), 0.13 eV for Cu on Te (4−, spin 1/2), 0.43 eV for Cu on Al (−, spin 1/2), 0.43 eV for Cu on In (−, spin 1/2) and 0.26 eV for In on Te (3−)."]}, "run_times": {"this_property": ["Our DFT code, r²SCAN single point, 2 runs (8 atoms): 8 s (4×4×4 k-mesh) and 15 s (200 k-points) on 4 vCPUs (AMD EPYC).", "Our DFT code, r²SCAN single point with band energies, 3 runs (8 atoms): from 12 s (4×4×4 k-mesh, bands at 23 k-points) to 22 s (4×4×4 k-mesh, bands at 62 k-points) on 4 vCPUs (AMD EPYC), summing to 46 s.", "Our DFT code, HSE06 single point with band energies (8 atoms, 75 k-points, bands at 2 k-points): 67 s on 16 vCPUs (AMD EPYC).", "Our DFT code, r²SCAN DFPT Γ-point phonons, permittivity and Born charges with their ground state (8 atoms, 5×5×5 k-mesh, 7×7×7 k-mesh for the density and further k-points of its own for the field's response): 89 s on 16 vCPUs (AMD EPYC).", "pydefect, finite-size charge corrections, 138 runs: 2 to 3 s each on 4 vCPUs, summing to 5.1 min.", "Its runs, timed or not, include those on the perfect crystal, and any on an element, but not those behind its hull of competing phases."]}}